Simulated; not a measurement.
{"formula": "CmSb5O12", "space_group": "R-3m", "property": "electric field gradients and quadrupole couplings", "method": {"name": "r²SCAN", "program": "dft", "known_error": "In our tests on 74 crystals, none a known magnet or with a U, 83 quadrupole couplings lay typically 10% from the measured ones, but small ones can be far off, and in four salts with nearly degenerate d orbitals Fe's Mössbauer splittings were mostly 1.6 to 3 times too large."}, "notes": ["The gradients are for atoms at rest. Vzz is the tensor's principal value of largest size. A coupling is the size of eQVzz/h, for the isotope's tabulated quadrupole moment Q (Stone, IAEA, INDC(NDS)-0833, 2021). A site's number counts its element's sites in the structure's order.", "Spin–orbit coupling is left out, which can move the gradients at and beside Cm and Sb. In our tests it moved some heavy elements' by next to nothing, and Bi's in Bi₂Se₃ by over half.", "The gradients are those of the magnetic state, whose order, uneven filling of the orbitals or slight distortion can give a site a gradient or an asymmetry that the structure's symmetry forbids. Where it makes a site's atoms differ, the largest is given. An NQR line leaves out the hyperfine field of that order, which would split it.", "The remaining notes are on the crystal's structure and ground state.", "Nearly all the compounds of Cm from which the hull is built are copies of like elements' compounds, so a missing competing phase is likelier than usual.", "The gap in r²SCAN is typically 20 to 30% too narrow, by our tests.", "With spin–orbit coupling a gap in r²SCAN is usually too narrow, so it needn't be nearer the real one than the gap without.", "r²SCAN can choose the wrong magnetic order, or give one to a crystal that really has none."], "caution": "The crystal's structure or ground state is in some doubt; see the notes after the results.", "values": {"sites": {"Cm": {"Vzz_1e21_V_per_m2": null}, "Sb1": {"Vzz_1e21_V_per_m2": -38.5, "asymmetry": 0.0, "Vzz_axis": "along c", "isotope": "121Sb", "quadrupole_coupling_size_MHz": 505, "highest_NQR_line_MHz": 152}, "Sb2": {"Vzz_1e21_V_per_m2": -4.01, "asymmetry": 0.42, "Vzz_axis": "at 44° to its shortest bond (to O)", "isotope": "121Sb", "quadrupole_coupling_size_MHz": 52.6, "highest_NQR_line_MHz": 15.3}, "O1": {"Vzz_1e21_V_per_m2": 10.6, "asymmetry": 0.46, "isotope": "17O", "quadrupole_coupling_size_MHz": 6.57, "highest_NQR_line_MHz": 1.9}, "O2": {"Vzz_1e21_V_per_m2": 10.4, "asymmetry": 0.67, "isotope": "17O", "quadrupole_coupling_size_MHz": 6.42, "highest_NQR_line_MHz": 1.79}}}, "structure": {"cell": {"a": 7.291, "c": 16.285}, "sites": [["Cm", "3a", 0, 0, 0], ["Sb", "6c", 0, 0, 0.3505], ["Sb", "9d", 0.5, 0, 0.5], ["O", "18h", 0.1244, 0.8756, 0.1325], ["O", "18h", 0.1321, 0.8679, 0.715]], "relaxed_in": "r²SCAN", "starting_structure": "a guess, made by putting other elements into another crystal's structure, with its cell estimated from like compounds, by learned potentials and a fit to DFT's volumes"}, "ground_state": {"method": "r²SCAN", "program": "dft", "energy_above_hull_meV_per_atom": 5, "magnetic_order": "ferromagnetic", "kind_of_order_is_decided_in_this_method": false}, "notes_on_the_results": {"notes": ["In 10²¹ V/m², Vzz comes out as −1.09 (asymmetry 0.00) at Cm. That isn't given as a value, since the f shell may be partly filled, and this calculation can't be relied on for which of its orbitals are filled.", "By Löwdin's projections, Sb1's p orbital along the axis of Vzz holds 0.84 electrons, and the two across it 0.48 each on average; Sb2's p orbital along the axis of Vzz holds 0.60 electrons, and the two across it 0.59 each on average. These counts move charge from anions to cations, so they compare only between sites with like neighbours, and to about 0.03 electron. In our tests such counts followed large changes of a gradient, but not always those of about 10%.", "The remaining notes are on the crystal's structure and ground state.", "The magnetic order is undecided, since the lowest states are too close to rank with confidence."]}, "run_times": {"this_property": ["r²SCAN single point with electric field gradients (18 atoms, 6×6×6 k-mesh, spin-polarised): 25 s on 16 vCPUs (Intel Xeon).", "r²SCAN single point (18 atoms, 6×6×6 k-mesh, spin-polarised): 51 s on 16 vCPUs (Intel Xeon).", "Together these used 20 vCPU-minutes."]}}